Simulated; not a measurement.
{"formula": "RbAgZnTe2", "space_group": "Cmme", "property": "spin–orbit splittings at the band edges", "method": {"name": "r²SCAN with spin–orbit coupling", "program": "dft", "known_error": "In our tests on 11 semiconductors with no atom heavier than tellurium, r²SCAN's split-off energies were typically 5% under the measured ones (in Carrier and Wei, arXiv:cond-mat/0403409), while its gaps are usually too narrow, and its spin splittings have had only one test against measurement (Sakano et al., arXiv:1205.3005)."}, "notes": ["The bands, and so the gap, were made self-consistent with spin–orbit coupling, with no atom moved.", "The crystal has an inversion, which with time reversal keeps every level twofold, so no band's spins are split.", "Coordinates of k are in the reciprocal axes of the conventional cell.", "The remaining notes are on the crystal's structure and ground state.", "r²SCAN+rVV10 puts Cu's and Ag's filled d levels too high, so such a compound's gap is typically 0.6 to 1.1 eV too narrow, and can close.", "With spin–orbit coupling a gap in r²SCAN+rVV10 is usually too narrow, so it needn't be nearer the real one than the gap without."], "structure": {"cell": {"a": 6.206, "b": 14.878, "c": 7.041}, "sites": [["Rb", "4g", 0, 0.25, 0.2462], ["Ag", "4c", 0, 0, 0], ["Zn", "4b", 0.25, 0, 0.5], ["Te", "8m", 0, 0.1101, 0.7073]], "relaxed_in": "r²SCAN+rVV10", "starting_structure": "a calculated one from the Alexandria database"}, "values": {"r²SCAN_gap_without_the_coupling_eV": 1.93, "r²SCAN_gap_with_the_coupling_eV": 1.82, "valence_top_at": "zone-boundary point k = (0, 0, 0.5)", "conduction_bottom_at": "near k = (0.33, 1, 0.35)", "valence_spin_splitting_meV": 0, "valence_spin_splitting_coefficient_α_eV_Å": 0, "conduction_spin_splitting_meV": 0, "conduction_spin_splitting_coefficient_α_eV_Å": 0}, "ground_state": {"method": "r²SCAN+rVV10", "program": "dft", "energy_above_hull_meV_per_atom": 57, "magnetic_order": "none"}, "notes_on_the_results": {"notes": ["Without the coupling, neither edge is a threefold level that lies clear of the other bands, so no split-off energy is given."]}, "run_times": {"this_property": ["r²SCAN single point, 2 runs (10 atoms): 11 s (36 k-points) and 20 s (120 k-points) on 4 vCPUs (Intel Xeon).", "r²SCAN single point with band energies, 4 runs (10 atoms, 36 k-points): from 18 s (bands at 15 k-points) to 22 s (bands at 31 k-points) on 4 vCPUs (Intel Xeon), summing to 81 s.", "r²SCAN+SOC single point with band energies (10 atoms, 36 k-points, with a search for the band edges over many further k-points): 28 s on 16 vCPUs (Intel Xeon).", "Together these used 15 vCPU-minutes."]}}